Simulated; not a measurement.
{"material": "amorphous Bi₅₈Pb₂₁Te₂₁ oxide", "family": "optical oxide films and glasses", "design": {"base": "Bi", "second": "Te", "second_percent": 21, "third": "Pb", "third_percent": 21, "fourth": null, "fourth_percent": 0}, "nominal_atomic_percent": {"Bi": 23.2, "O": 60.0, "Pb": 8.4, "Te": 8.4}, "method": "The learned potential PET-MAD-S 1.6 cooled 6 melts of about 102 atoms (starting temperature 4000 to 4400 K) at 89 to 97 K/ps, with its pressure corrected to DFT's, to 45% of their starting temperature, and then to 300 K in a few ps. r²SCAN+rVV10 then relaxed each glass's atoms and volume at 0 K. Springs kept the hot anions from pairing. So fast a quench leaves more disorder than a real glass has, and the composition may really crystallise or unmix. VASP then calculated the cells in r²SCAN+rVV10 at one k-point, without spin. A cell counts as relaxed if no force is over 0.15 eV/Å. A learned potential proposes how the ions follow a strain or a field, and directions in which it slides are pinned. That can leave one cell's modulus a fifth too high. The moduli are Voigt's averages, an upper bound. Neighbours are counted within 1.32 times the cation's usual distance to its three nearest anions, and their means are over the cations. The mean bond length averages each kind of bond's median. The formation energy is from the elements' crystals and molecules, whose runs had their own cutoff and k-meshes, with no correction. The electrons' responses are plain r²SCAN's. ε∞ and the Born charges are from our DFT code, by perturbation theory on a 3×3×3 mesh, and the ions' part of κ from its r²SCAN+rVV10 forces at one k-point. For the charges and the ions' part, our DFT code first relaxed each cell's atoms and volume again, in r²SCAN+rVV10. ε∞, the other values and any relaxed structure shown are of the cells as VASP had relaxed them. The spectrum is VASP's, of independent electrons on a 2×2×2 mesh, with the empty bands raised by HSE06's shift. Tauc's line is fitted where α is 30,000 to 200,000 per cm, and no gap is given where it ends well below the cells' lowest transitions. The index is at 633 nm, from our DFT code's ε∞, with that spectrum's dispersion.", "check_against_measurements": {"summary": "Against measurements on dense films and bulk glasses of oxides and oxynitrides, this method's mean error, and its root-mean-square error in a change, were: density 1% low and 5% (45 cases); Young's modulus 18% low and 21% (29 cases); index 1% high and 3% (34 cases); dielectric constant κ 3% low and 37% (76 cases); Tauc gap 13% low and 23% (31 cases, and 1 with no value). Over amorphous materials of all sorts, they were 1% high and 2% for 50 bond lengths, and 1% high and 13% for 53 coordination numbers. No formation energy or thermal conductivity was compared. Those cases had ε∞, the Born charges and the forces from VASP, so the index and κ with our DFT code's haven't been compared with measurements.", "properties": {"density": {"bar": "met", "least_change_taken_as_resolved": "12%"}, "Young's modulus": {"bar": "missed, with an error in a change of 21% (23% among films), against a bar of 11% and 64% for predicting no change", "least_change_taken_as_resolved": "26%"}, "refractive index": {"bar": "missed, with an error in a change of 4.1% among films, against a bar of 3.5% and 19% for predicting no change", "least_change_taken_as_resolved": "7%"}, "dielectric constant κ": {"bar": "missed, with an error in a change of 37% (45% among films), against a bar of 15% and 90% for predicting no change", "least_change_taken_as_resolved": "57%"}, "Tauc gap": {"bar": "missed, with an error in a change of 23%, against a bar of 9% and 39% for predicting no change", "least_change_taken_as_resolved": "26%"}, "mean bond length": {"bar": "missed, with an error in a change of 2.7% among films, against a bar of 2% and 22% for predicting no change", "least_change_taken_as_resolved": "4%"}, "mean coordination number": {"bar": "missed, with an error in a change of 13% (15% among films), against a bar of 10% and 69% for predicting no change", "least_change_taken_as_resolved": "17%"}}}, "density_g_per_cm3": {"mean": 7.846, "standard_error": 0.052, "cells": 6}, "youngs_modulus_gpa": {"mean": 33.93, "standard_error": 1.27, "cells": 6}, "refractive_index": {"mean": 2.353, "standard_error": 0.009, "cells": 4}, "static_dielectric_constant": {"mean": 25.894, "standard_error": 1.378, "cells": 4}, "tauc_gap_ev": {"mean": 3.073, "standard_error": 0.055, "cells": 4}, "mean_coordination": {"mean": 4.75, "standard_error": 0.041, "cells": 6}, "mean_bond_length_angstrom": {"mean": 2.261, "standard_error": 0.008, "cells": 6}, "formation_energy_ev_per_atom": {"mean": -1.243, "standard_error": 0.006, "cells": 6}, "reuss_lower_bound_on_youngs_modulus_gpa": 25.624, "neighbours": {"Bi": {"O": {"number": 5.056, "median_distance_angstrom": 2.286}}, "O": {"Bi": {"number": 1.962, "median_distance_angstrom": 2.286}, "Pb": {"number": 0.708, "median_distance_angstrom": 2.449}, "Te": {"number": 0.497, "median_distance_angstrom": 1.9}}, "Pb": {"O": {"number": 5.078, "median_distance_angstrom": 2.449}}, "Te": {"O": {"number": 3.569, "median_distance_angstrom": 1.9}}}, "spectrum": {"note": "Near and below the gap it includes the defect states that so fast a quench leaves.", "photon_energy_ev": [2.1, 2.6, 3.1, 3.6, 4.1, 4.6, 5.1, 5.6, 6.1], "epsilon_2": [0.0, 0.0, 0.029, 0.726, 2.245, 3.81, 5.452, 6.467, 6.783]}, "notes_on_the_results": {"remarks": ["Cell 3's response to a field is kept, but is doubtful. Our DFT code's relaxation rearranged it, moving an atom by 1.7 Å, so the ions' part of its κ is of a different structure from its other values.", "Cell 4's response to a field is kept, but is doubtful. Our DFT code's relaxation rearranged it, moving an atom by 1.9 Å, so the ions' part of its κ is of a different structure from its other values.", "HSE06's highest filled and lowest empty levels at Γ, which may be a defect's, lie 3.19, 3.30, 3.08, 3.30 eV apart in the cells. It puts the six levels on each side of the gap 0.69 eV further apart, on average, than r²SCAN does.", "Tauc's line is fitted to the cells' mean r²SCAN spectrum of independent electrons, raised by that much, where α is 30,000 to 200,000 cm⁻¹. α first reaches 10,000 cm⁻¹ at 3.30 eV and 100,000 cm⁻¹ at 3.90 eV.", "The cells' own indices are 2.362, 2.328, 2.371, 2.349, and those cells' mean density is 7.912 g/cm³."]}, "run_times": ["r²SCAN response to a field in our DFT code, 8 runs (102 to 105 atoms): 45 to 51 s each on one H100.", "r²SCAN+rVV10 relaxation in our DFT code, 4 runs (102 to 105 atoms): 137 to 541 s each on 8 vCPUs (AMD EPYC, Intel Xeon).", "r²SCAN+rVV10 force constants in our DFT code, along moves proposed by the learned potential PET-MAD-S 1.6, 4 runs (102 to 105 atoms): 169 to 464 s each on 8 vCPUs (AMD EPYC, Intel Xeon)."]}